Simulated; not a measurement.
{"formula": "Ba2ZrS4", "space_group": "I4/mmm", "property": "cell", "units": {"volume": "Å³ per atom", "a": "Å", "c": "Å"}, "notes": ["A calculated cell leaves out zero-point and thermal expansion, unless its method names them.", "The starting structure is a calculated one from the Materials Project, with 7 atoms in the primitive cell.", "A method without structure_from relaxed the crystal itself. Its time sums all of its runs on this crystal, with any search of magnetic orders. A method with structure_from starts from that ground state, whose runs its time leaves out, and so does one with relaxed_again_from, which then relaxes the crystal by its own method. Runs on elements and free atoms, which many crystals share, are mostly left out too. Machines differ, so like runs' times can differ severalfold. K-points are counted before symmetry."], "calculated": {"the local density approximation": [{"method": "LDA", "program": "our DFT code", "values": {"volume": 26.29, "a": 4.883, "c": 15.436}, "vCPU_hours": 0.048, "longest_run": "Our DFT code, LDA single point with band energies (7 atoms, 147 k-points, bands at 88 k-points): 12 s on 4 vCPUs (Intel Xeon)"}], "GGAs": [{"method": "BLYP", "program": "our DFT code", "values": {"volume": 29.56, "a": 5.073, "c": 16.081}, "vCPU_hours": 0.048, "longest_run": "Our DFT code, BLYP relaxation (7 atoms, 100 k-points, 6 steps): 12 s on 4 vCPUs (AMD EPYC)"}, {"method": "PBE", "program": "VASP 6.6.1", "values": {"volume": 28.18, "a": 4.996, "c": 15.806}}, {"method": "PBE", "program": "our DFT code", "values": {"volume": 28.15, "a": 4.994, "c": 15.804}, "vCPU_hours": 0.056, "longest_run": "Our DFT code, PBE relaxation (7 atoms, 100 k-points, 5 steps): 11 s on 4 vCPUs (AMD EPYC)"}, {"method": "PBEsol", "program": "our DFT code", "values": {"volume": 26.99, "a": 4.926, "c": 15.571}, "vCPU_hours": 0.046, "longest_run": "Our DFT code, PBEsol relaxation (7 atoms, 100 k-points, 5 steps): 10 s on 4 vCPUs (Intel Xeon)"}, {"method": "PBEsol", "program": "VASP 6.6.1", "values": {"volume": 26.99, "a": 4.927, "c": 15.568}}, {"method": "revPBE", "program": "our DFT code", "values": {"volume": 28.82, "a": 5.033, "c": 15.932}, "vCPU_hours": 0.047, "longest_run": "Our DFT code, revPBE relaxation (7 atoms, 100 k-points, 5 steps): 10 s on 4 vCPUs (Intel Xeon)"}, {"method": "RPBE", "program": "our DFT code", "values": {"volume": 29.07, "a": 5.047, "c": 15.98}, "vCPU_hours": 0.051, "longest_run": "Our DFT code, RPBE single point with band energies (7 atoms, 147 k-points, bands at 66 k-points): 11 s on 4 vCPUs (Intel Xeon)"}], "GGAs with dispersion forces": [{"method": "BEEF-vdW", "program": "VASP 6.6.1", "values": {"volume": 28.45, "a": 5.003, "c": 15.915}}, {"method": "optB86b-vdW", "program": "VASP 6.6.1", "values": {"volume": 27.47, "a": 4.947, "c": 15.711}}, {"method": "optB88-vdW", "program": "VASP 6.6.1", "values": {"volume": 27.87, "a": 4.972, "c": 15.783}}, {"method": "PBE+D3", "program": "our DFT code", "values": {"volume": 27.31, "a": 4.941, "c": 15.659}, "vCPU_hours": 0.052, "longest_run": "Our DFT code, PBE+D3 single point with band energies (7 atoms, 147 k-points, bands at 66 k-points): 12 s on 4 vCPUs (Intel Xeon)"}, {"method": "rev-vdW-DF2", "program": "VASP 6.6.1", "values": {"volume": 27.55, "a": 4.952, "c": 15.731}}, {"method": "revPBE+D3", "program": "our DFT code", "values": {"volume": 27.22, "a": 4.933, "c": 15.66}, "vCPU_hours": 0.051, "longest_run": "Our DFT code, revPBE+D3 relaxation (7 atoms, 100 k-points, 5 steps): 11 s on 4 vCPUs (Intel Xeon)"}, {"method": "rVV10", "program": "VASP 6.6.1", "values": {"volume": 28.3, "a": 4.996, "c": 15.87}}, {"method": "vdW-DF-cx", "program": "VASP 6.6.1", "values": {"volume": 27.2, "a": 4.934, "c": 15.639}}, {"method": "vdW-DF2", "program": "VASP 6.6.1", "values": {"volume": 29.75, "a": 5.075, "c": 16.171}}, {"method": "vdW-DF3-opt2", "program": "VASP 6.6.1", "values": {"volume": 27.42, "a": 4.946, "c": 15.694}}], "meta-GGAs": [{"method": "LAK", "program": "VASP 6.6.1", "values": {"volume": 28.77, "a": 5.022, "c": 15.969}}, {"method": "MS2", "program": "VASP 6.6.1", "values": {"volume": 27.85, "a": 4.976, "c": 15.75}}, {"method": "revTPSS", "program": "VASP 6.6.1", "values": {"volume": 27.88, "a": 4.974, "c": 15.774}}, {"method": "r²SCAN", "program": "our DFT code", "values": {"volume": 28.05, "a": 4.982, "c": 15.824}, "vCPU_hours": 0.038, "longest_run": "Our DFT code, r²SCAN relaxation (7 atoms, 100 k-points, 5 steps): 7 s on 4 vCPUs (AMD EPYC)"}, {"method": "r²SCAN", "program": "VASP 6.6.1", "values": {"volume": 28.05, "a": 4.981, "c": 15.828}}, {"method": "r²SCAN", "program": "ABINIT 10.8.3", "values": {"volume": 28.19, "a": 4.984, "c": 15.891}}, {"method": "r²SCAN+D3", "program": "our DFT code", "values": {"volume": 27.65, "a": 4.958, "c": 15.75}, "vCPU_hours": 0.059, "longest_run": "Our DFT code, r²SCAN+D3 relaxation (7 atoms, 100 k-points, 5 steps): 11 s on 4 vCPUs (AMD EPYC)"}, {"method": "r²SCAN+D4", "program": "our DFT code", "values": {"volume": 27.81, "a": 4.968, "c": 15.779}, "vCPU_hours": 0.053, "longest_run": "Our DFT code, r²SCAN+D4 relaxation (7 atoms, 100 k-points, 5 steps): 12 s on 4 vCPUs (AMD EPYC)"}, {"method": "r²SCAN+rVV10", "program": "our DFT code", "values": {"volume": 27.69, "a": 4.959, "c": 15.761}, "vCPU_hours": 0.079, "longest_run": "Our DFT code, r²SCAN+rVV10 relaxation (7 atoms, 100 k-points, 5 steps): 16 s on 4 vCPUs (AMD EPYC)"}, {"method": "r²SCAN-L", "program": "VASP 6.6.1", "values": {"volume": 27.82, "a": 4.971, "c": 15.764}}, {"method": "SCAN", "program": "VASP 6.6.1", "values": {"volume": 27.97, "a": 4.978, "c": 15.804}}], "hybrid functionals": [{"method": "B3LYP", "program": "our DFT code", "values": {"volume": 28.97, "a": 5.039, "c": 15.977}, "vCPU_hours": 0.33, "longest_run": "Our DFT code, B3LYP relaxation (7 atoms, 75 k-points, 5 steps): 53 s on 16 vCPUs (AMD EPYC)"}, {"method": "HSE06", "program": "our DFT code", "values": {"volume": 27.81, "a": 4.972, "c": 15.75}, "vCPU_hours": 0.23, "longest_run": "Our DFT code, HSE06 relaxation (7 atoms, 75 k-points, 5 steps): 29 s on 16 vCPUs (Intel Xeon)"}, {"method": "HSE06", "program": "VASP 6.6.1", "values": {"volume": 27.81, "a": 4.973, "c": 15.743}}, {"method": "HSE06+D3", "program": "our DFT code", "values": {"volume": 26.7, "a": 4.905, "c": 15.536}, "vCPU_hours": 0.26, "longest_run": "Our DFT code, HSE06 single point with band energies (7 atoms, 147 k-points, bands at 5 k-points): 20 s on 16 vCPUs (AMD EPYC)"}, {"method": "HSEsol", "program": "our DFT code", "values": {"volume": 27.05, "a": 4.927, "c": 15.602}, "vCPU_hours": 0.56, "longest_run": "Our DFT code, HSEsol relaxation (7 atoms, 75 k-points, 5 steps): 76 s on 16 vCPUs (AMD EPYC)"}, {"method": "PBE0", "program": "our DFT code", "values": {"volume": 27.8, "a": 4.971, "c": 15.75}, "vCPU_hours": 0.27, "longest_run": "Our DFT code, PBE0 relaxation (7 atoms, 75 k-points, 5 steps): 21 s on 16 vCPUs (AMD EPYC)"}, {"method": "r²SCAN0", "program": "our DFT code", "values": {"volume": 27.85, "a": 4.969, "c": 15.786}, "vCPU_hours": 0.52, "longest_run": "Our DFT code, r²SCAN0 relaxation (7 atoms, 75 k-points, 5 steps): 70 s on 16 vCPUs (AMD EPYC)"}, {"method": "r²SCANh", "program": "our DFT code", "values": {"volume": 27.94, "a": 4.977, "c": 15.796}, "vCPU_hours": 0.29, "longest_run": "Our DFT code, r²SCANh relaxation (7 atoms, 75 k-points, 4 steps): 35 s on 16 vCPUs (AMD EPYC)"}]}, "without_a_value": [{"methods": ["AM05 in VASP"], "why": "It gave no result. The electrons did not reach self-consistency."}, {"methods": ["OFR2 in VASP"], "why": "Our set-up doesn't run it."}]}